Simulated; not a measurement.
{"formula": "Cs2LiNiBr6", "space_group": "P-3m1", "property": "plasma frequency and Fermi velocity", "method": {"name": "r²SCAN+U+rVV10 (U = 2.4 eV on Ni)", "program": "The DFT code and BoltzTraP2 26.3.1", "known_error": "In our tests on 28 metals, its plasma frequencies missed the measured ones by 13% in the median and were mostly too high, most of all in the magnets Fe and FeSn, at 1.7 and 2.6 times the measured."}, "notes": ["BoltzTraP2 interpolated the bands from 266 irreducible k-points. The sums over the Fermi surface are at 300 K, without spin–orbit coupling. The plasma frequency is Drude's, unscreened. All electrons are taken to have one mean free path λ, which isn't calculated. Correlations that make electrons heavier are left out.", "These figures depend on the U, and this method can leave a real Mott insulator metallic.", "These are the figures of the magnetic order that is given, and can change much with that order.", "The remaining notes are on the crystal's structure and ground state.", "r²SCAN+U+rVV10 can choose the wrong magnetic order, or give one to a crystal that really has none."], "caution": "Some of these results are doubtful; see the notes after them.", "values": {"plasma_frequency_eV": 1.09, "rms_fermi_velocity_1e5_m_per_s": 2.29, "resistivity_times_mean_free_path_1e-16_ohm_m2": 99.5, "lowest_plasma_frequency_eV": 0.21, "highest_plasma_frequency_eV": 1.32, "resistivity_times_mean_free_path_along_best_axis_1e-16_ohm_m2": 67.6, "resistivity_times_mean_free_path_along_worst_axis_1e-16_ohm_m2": null, "spin_polarisation_of_current_percent": 99}, "structure": {"cell": {"a": 7.34, "c": 6.355}, "sites": [["Cs", "2d", "1/3", "2/3", 0.2468], ["Li", "1a", 0, 0, 0], ["Ni", "1b", 0, 0, 0.5], ["Br", "6i", 0.1613, 0.8387, 0.7308]], "relaxed_in": "r²SCAN+U+rVV10 (U = 2.4 eV on Ni)", "starting_structure": "a calculated one from the Alexandria database"}, "ground_state": {"method": "r²SCAN+U+rVV10", "program": "dft", "energy_above_hull_meV_per_atom": 50, "magnetic_order": "ferromagnetic", "kind_of_order_is_decided_in_this_method": false}, "notes_on_the_results": {"notes": ["The plasma frequency is 1.32 eV in the ab plane and 0.21 along c, with a root mean square of 1.09.", "The resistivity times λ is 67.6 × 10⁻¹⁶ Ω m² in the ab plane and 1700 along c, with a harmonic mean of 99.5. A product of over 999 isn't given as a value, since it is only rough, and the k-mesh's noise can make it far too low.", "The mean plasma frequency is 1.08 eV for the majority spin and 0.06 eV for the minority spin, which add in squares. In these sums the two spins have 0.25 and 0.00 states per eV and atom. With one relaxation time, the current's spin polarisation is 99%, in favour of the majority spin.", "In this method it has few carriers, whose number rests on a slight overlap of the bands, so these figures are only rough.", "The remaining notes are on the crystal's structure and ground state.", "The magnetic order is undecided, since the lowest states are too close to rank with confidence.", "The crystal comes out as a metal with its U, which suits insulators: a U favours moments, and an order of charges or orbitals that would open a gap can be missed."]}, "run_times": {"this_property": ["r²SCAN+U+rVV10 single point with band energies, 5 runs (10 atoms, 384 k-points, spin-polarised): from 21 s (bands at 100 k-points) to 42 s (bands at 266 k-points) on 16 vCPUs (Intel Xeon), summing to 2.8 min.", "BoltzTraP2, band interpolation and Boltzmann transport, 3 runs (10 atoms, 14 bands): from 3 s (51 irreducible k-points) to 4 s (266 irreducible k-points) on 4 vCPUs (AMD EPYC), summing to 10 s.", "Together these used 45 vCPU-minutes."]}}